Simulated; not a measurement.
{"material": "amorphous Sn₀.₈Zr₀.₂O₂ on monolayer MoSe₂", "family": "amorphous insulators on monolayer channels", "design": {"channel": "MoSe2", "host": "Sn", "guest": "Zr", "share": 0.2, "nitrogen": 0}, "what": "one periodic stack of amorphous Sn₀.₈Zr₀.₂O₂ and monolayer MoSe₂, with two interfaces", "formula": "Mo12Sn36Zr9H8O94Se24", "method": "A stack is periodic, with one perfect trigonal prismatic sheet of 12 formula units between the two faces of a film of the insulator. The film was melted and quenched alone by the learned potential PET-MAD, with every mass set to 25 u, and four hydrogens on each face, which extra anions balance (two H₂O in an oxide). Restraints kept it within 21 Å, the anions apart, and each hydrogen on an anion near its face. That potential, with D3's dispersion, laid the sheet on the film and set the stack's height. Then r²SCAN+rVV10 relaxed its atoms for up to about eight steps at Γ, and r²SCAN at one other k-point lined up the sheet and the film's middle by the potentials at their atoms. The insulator's edges are medians over 6 cells of the glass alone, which PET-MAD quenched and r²SCAN relaxed. They are from PBE0 with 1/ε∞ of exact exchange, in one snapshot of PET-MAD's zero-point and 300 K vibrations. The sheet is cut from the 2H crystal, as r²SCAN+rVV10 relaxes that. Its edges are the free sheet's in HSE06, each moved as spin–orbit coupling moves r²SCAN's. The code is our DFT code, but for the crystal, the spin–orbit shifts and the glass's ε∞, which are VASP's.", "check_against_measurements": {"summary": "This method failed its check, against 20 barriers for holes by photoemission on MoS₂ and WS₂ of one or more layers. A change of insulator was 1.31 eV off (root mean square), where 0.5 was allowed and predicting no change gives 1.28. The values were 1.0 eV off, and the worst, one each of TiO₂ and ZnO, 2.5 eV. Three changes of channel on silica were 0.95 eV off, against 0.57. Six conduction edges by internal photoemission were from 0.4 eV too low to 1.4 eV too high. These figures are from before hydrogen was tethered to the anions in the melt. The channel's gap, which the barrier for electrons subtracts, is unchecked, as are the density, the permittivity and the bonds.", "properties": {}}, "caveats": ["The barriers rest on the dipoles of the film's faces, which the potential and the assumed amount of hydrogen set, and the standard errors leave that out. The potential feels no long-range field, and nothing keeps a film unpolarised. So a stack's barriers are for the film's middle, between faces whose own can differ by 2 eV. An insulator that is grown on a sheet may meet it quite differently, and its screening of the sheet's gap isn't included.", "A stack has a gap if r²SCAN gives it over 0.3 eV at its one k-point. The others are averaged in, and the mean is unsound if they are the majority.", "By our own rule, a cell is partly crystallised if its cations' strongest Bragg peak is over half a perfect crystal's. Glassy ones have 0.15 to 0.4 of it, and some lie between.", "The hybrid's gaps of these glasses can miss those of real films by about 2 eV either way. Silica's is 9.9 eV against a measured 8.9 (Afanas'ev and Stesmans, 2000).", "The quick quench leaves defects in some films, such as molecules of water, or silicon with under four anions."], "this_stack": {"electron_barrier_ev": -1.244, "hole_barrier_ev": 2.931, "r2scan_gap_at_one_k_point_ev": 0.583}, "mean_of_all_stacks": {"electron_barrier_ev": -1.094, "hole_barrier_ev": 2.785, "percent_with_a_gap": 93.75}, "partly_crystallised": false, "strongest_bragg_peak_of_the_cations": 0.278, "closest_pair_across_without_hydrogen": {"atoms": "Se–O", "angstrom": 2.9}, "hydrogens_on_no_anion": 0, "quench_ps": 14.7, "structure_from_learned_potential": {"lattice_angstrom": [[11.46, 0.0, 0.0], [-5.73, 9.924, 0.0], [0.0, 0.0, 25.809]], "sites_fractional": [["Mo", 0.1872, 0.6711, 0.0712], ["Se", 0.8508, 0.3346, 0.0067], ["Se", 0.8526, 0.3399, 0.1336], ["Mo", 0.3537, 0.0044, 0.0712], ["Se", 0.0215, 0.6702, 0.0068], ["Se", 0.0189, 0.6715, 0.1346], ["Mo", 0.1864, 0.1709, 0.0705], ["Se", 0.8541, 0.8373, 0.0045], ["Se", 0.8519, 0.837, 0.1331], ["Mo", 0.3535, 0.5039, 0.0708], ["Se", 0.0199, 0.1713, 0.0058], ["Se", 0.0166, 0.1685, 0.1338], ["Mo", 0.5196, 0.8368, 0.0706], ["Se", 0.1862, 0.5039, 0.0068], ["Se", 0.1861, 0.5034, 0.1349], ["Mo", 0.5193, 0.3368, 0.0704], ["Se", 0.188, 0.005, 0.0063], ["Se", 0.1854, 0.0038, 0.1347], ["Mo", 0.6869, 0.6704, 0.0685], ["Se", 0.3526, 0.3381, 0.0065], ["Se", 0.3531, 0.3372, 0.1349], ["Mo", 0.8517, 0.0028, 0.0693], ["Se", 0.5185, 0.67, 0.0057], ["Se", 0.5228, 0.6708, 0.1336], ["Mo", 0.6853, 0.1696, 0.0711], ["Se", 0.3524, 0.8374, 0.0073], ["Se", 0.3538, 0.8378, 0.1353], ["Mo", 0.8526, 0.5042, 0.0699], ["Se", 0.5198, 0.1699, 0.0067], ["Se", 0.5204, 0.1721, 0.1356], ["Mo", 0.0198, 0.8377, 0.0698], ["Se", 0.6855, 0.501, 0.006], ["Se", 0.686, 0.5059, 0.1335], ["Mo", 0.0188, 0.3369, 0.0706], ["Se", 0.6845, 0.0034, 0.0057], ["Se", 0.6862, 0.0025, 0.1346], ["O", 0.6701, 0.5544, 0.903], ["Sn", 0.3848, 0.5427, 0.4834], ["Sn", 0.9706, 0.2219, 0.2682], ["O", 0.6685, 0.3323, 0.47], ["O", 0.2134, 0.3715, 0.6482], ["O", 0.0718, 0.4826, 0.605], ["O", 0.7425, 0.5267, 0.7265], ["O", 0.3842, 0.6604, 0.2351], ["Sn", 0.7477, 0.5505, 0.3114], ["Sn", 0.9864, 0.766, 0.4882], ["O", 0.164, 0.298, 0.2439], ["O", 0.8229, 0.9384, 0.7039], ["Sn", 0.1476, 0.2291, 0.4795], ["O", 0.7198, 0.5096, 0.5837], ["O", 0.4699, 0.7367, 0.8061], ["O", 0.865, 0.7269, 0.4243], ["O", 0.8838, 0.4843, 0.8078], ["Sn", 0.7924, 0.2914, 0.8389], ["O", 0.1002, 0.7254, 0.7979], ["O", 0.0599, 0.1495, 0.5537], ["O", 0.4245, 0.5715, 0.8907], ["O", 0.4863, 0.383, 0.6949], ["O", 0.505, 0.5066, 0.6123], ["O", 0.9965, 0.5938, 0.5052], ["Sn", 0.8459, 0.8789, 0.31], ["Sn", 0.5969, 0.9044, 0.5256], ["O", 0.6738, 0.4245, 0.2502], ["O", 0.0665, 0.1786, 0.7349], ["Sn", 0.4614, 0.9829, 0.3346], ["Sn", 0.3591, 0.6921, 0.3803], ["O", 0.3868, 0.8743, 0.4051], ["Sn", 0.3398, 0.236, 0.8415], ["O", 0.018, 0.0505, 0.4489], ["O", 0.6225, 0.1291, 0.3721], ["O", 0.3173, 0.515, 0.3356], ["O", 0.0284, 0.9084, 0.3344], ["O", 0.8063, 0.7536, 0.6405], ["Sn", 0.3298, 0.6613, 0.8669], ["O", 0.5268, 0.1672, 0.6644], ["O", 0.797, 0.3622, 0.3221], ["Sn", 0.9465, 0.5844, 0.7433], ["O", 0.5425, 0.5055, 0.5013], ["O", 0.1979, 0.6788, 0.9103], ["O", 0.4669, 0.8116, 0.3203], ["O", 0.2704, 0.9377, 0.3224], ["O", 0.2963, 0.2268, 0.5225], ["O", 0.9481, 0.6227, 0.3256], ["Sn", 0.3728, 0.9732, 0.6751], ["O", 0.4992, 0.6939, 0.5332], ["Sn", 0.6925, 0.1416, 0.6483], ["O", 0.5391, 0.9397, 0.6708], ["O", 0.7016, 0.8654, 0.5815], ["O", 0.373, 0.2132, 0.7657], ["O", 0.2169, 0.9998, 0.7122], ["O", 0.2964, 0.4083, 0.74], ["O", 0.7042, 0.6969, 0.3393], ["O", 0.9432, 0.7053, 0.8943], ["O", 0.7889, 0.2099, 0.7128], ["Sn", 0.5788, 0.3749, 0.7625], ["Sn", 0.6, 0.6342, 0.8521], ["O", 0.7887, 0.9372, 0.3759], ["O", 0.4433, 0.2626, 0.9051], ["Sn", 0.7085, 0.3176, 0.3954], ["O", 0.8911, 0.1513, 0.6268], ["O", 0.4052, 0.1357, 0.4443], ["O", 0.6742, 0.9691, 0.7748], ["O", 0.4338, 0.878, 0.8721], ["O", 0.4277, 0.9047, 0.5119], ["Sn", 0.2435, 0.4897, 0.2609], ["O", 0.7178, 0.8816, 0.4712], ["O", 0.0617, 0.4846, 0.7336], ["O", 0.008, 0.7263, 0.5815], ["O", 0.9243, 0.2387, 0.8039], ["O", 0.3521, 0.6542, 0.6837], ["Zr", 0.665, 0.6578, 0.567], ["Sn", 0.4127, 0.516, 0.677], ["O", 0.821, 0.7251, 0.2583], ["O", 0.3245, 0.2113, 0.6315], ["Zr", 0.2532, 0.2164, 0.7053], ["O", 0.2578, 0.9519, 0.6128], ["O", 0.9012, 0.3532, 0.5344], ["O", 0.3231, 0.3647, 0.4416], ["O", 0.3901, 0.9186, 0.7514], ["O", 0.827, 0.7465, 0.5253], ["O", 0.9642, 0.586, 0.6629], ["O", 0.6352, 0.0656, 0.5759], ["O", 0.5003, 0.662, 0.4198], ["Sn", 0.1559, 0.5789, 0.6707], ["O", 0.182, 0.4128, 0.5218], ["Zr", 0.136, 0.3652, 0.7881], ["Zr", 0.9074, 0.5224, 0.5836], ["O", 0.1602, 0.9375, 0.5128], ["O", 0.1729, 0.6432, 0.3506], ["Sn", 0.8536, 0.0672, 0.4392], ["O", 0.6418, 0.4395, 0.3725], ["Sn", 0.8637, 0.1058, 0.7441], ["Sn", 0.6837, 0.2574, 0.2612], ["Zr", 0.3205, 0.9464, 0.4654], ["Sn", 0.4718, 0.3098, 0.4821], ["O", 0.1637, 0.5239, 0.8303], ["O", 0.7161, 0.097, 0.4808], ["Sn", 0.8618, 0.9584, 0.6265], ["Sn", 0.6295, 0.9394, 0.8507], ["O", 0.7057, 0.12, 0.879], ["O", 0.0585, 0.4629, 0.2632], ["O", 0.6737, 0.8203, 0.8871], ["Sn", 0.9988, 0.4641, 0.3376], ["Zr", 0.0246, 0.5955, 0.8692], ["O", 0.5209, 0.2408, 0.5504], ["Sn", 0.7053, 0.7467, 0.4174], ["O", 0.5735, 0.6879, 0.7085], ["Sn", 0.6954, 0.229, 0.5301], ["O", 0.1302, 0.8051, 0.4305], ["O", 0.0485, 0.9891, 0.629], ["Zr", 0.2054, 0.0753, 0.5755], ["O", 0.9018, 0.4115, 0.8969], ["Zr", 0.0551, 0.811, 0.65], ["O", 0.8108, 0.2066, 0.2327], ["O", 0.2394, 0.0282, 0.8422], ["O", 0.2433, 0.578, 0.4449], ["O", 0.7404, 0.3182, 0.6103], ["Sn", 0.0402, 0.456, 0.4745], ["Sn", 0.2253, 0.919, 0.7825], ["O", 0.5163, 0.0897, 0.268], ["Sn", 0.1121, 0.7868, 0.3546], ["Sn", 0.7661, 0.7278, 0.7214], ["Zr", 0.5526, 0.3418, 0.6206], ["O", 0.2042, 0.7725, 0.679], ["Sn", 0.0724, 0.3083, 0.592], ["O", 0.9936, 0.2826, 0.3407], ["O", 0.9184, 0.4354, 0.4111], ["O", 0.0018, 0.2684, 0.4507], ["Sn", 0.5035, 0.8166, 0.7339], ["O", 0.9095, 0.0263, 0.2614], ["O", 0.9627, 0.7706, 0.7247], ["O", 0.6257, 0.2567, 0.8013], ["O", 0.5035, 0.4418, 0.8167], ["O", 0.1971, 0.2809, 0.8389], ["O", 0.7401, 0.7238, 0.7969], ["H", 0.8876, 0.7418, 0.232], ["H", 0.1056, 0.9887, 0.3208], ["H", 0.3029, 0.4386, 0.3567], ["H", 0.4226, 0.7239, 0.2654], ["H", 0.5202, 0.3542, 0.9041], ["H", 0.9494, 0.7831, 0.8775], ["H", 0.4145, 0.9203, 0.9007], ["H", 0.7687, 0.6028, 0.9023]]}, "structure_after_r2scan": {"lattice_angstrom": [[11.46, 0.0, 0.0], [-5.73, 9.924, 0.0], [0.0, 0.0, 25.809]], "sites_fractional": [["Mo", 0.2683, 0.7043, 0.0761], ["Se", 0.9359, 0.3702, 0.0097], ["Se", 0.9374, 0.3699, 0.138], ["Mo", 0.4355, 0.0374, 0.0763], ["Se", 0.1033, 0.7054, 0.0117], ["Se", 0.1018, 0.704, 0.1406], ["Mo", 0.2699, 0.2039, 0.0747], ["Se", 0.9361, 0.8684, 0.0099], ["Se", 0.9347, 0.871, 0.1384], ["Mo", 0.4367, 0.5371, 0.0758], ["Se", 0.1034, 0.2024, 0.0088], ["Se", 0.0991, 0.1994, 0.1373], ["Mo", 0.6019, 0.8692, 0.0745], ["Se", 0.2702, 0.5382, 0.0113], ["Se", 0.2643, 0.5318, 0.1383], ["Mo", 0.6027, 0.372, 0.076], ["Se", 0.2702, 0.0367, 0.0108], ["Se", 0.2687, 0.038, 0.1401], ["Mo", 0.7687, 0.7031, 0.0744], ["Se", 0.4374, 0.3726, 0.0111], ["Se", 0.4348, 0.37, 0.1402], ["Mo", 0.9343, 0.0355, 0.0731], ["Se", 0.6012, 0.7018, 0.01], ["Se", 0.6037, 0.7045, 0.1395], ["Mo", 0.7701, 0.2037, 0.0747], ["Se", 0.4339, 0.8705, 0.0112], ["Se", 0.4367, 0.8702, 0.1398], ["Mo", 0.9373, 0.5376, 0.0751], ["Se", 0.6017, 0.2046, 0.0114], ["Se", 0.6056, 0.2066, 0.1398], ["Mo", 0.1029, 0.8708, 0.0756], ["Se", 0.7695, 0.5355, 0.0109], ["Se", 0.7716, 0.5394, 0.1392], ["Mo", 0.1009, 0.3673, 0.0737], ["Se", 0.7671, 0.0364, 0.0091], ["Se", 0.7696, 0.0358, 0.1379], ["O", 0.6555, 0.5375, 0.9045], ["Sn", 0.3621, 0.5352, 0.4814], ["Sn", 0.9592, 0.2273, 0.2667], ["O", 0.6461, 0.3248, 0.4678], ["O", 0.1928, 0.3576, 0.6464], ["O", 0.0484, 0.47, 0.6046], ["O", 0.72, 0.5121, 0.7232], ["O", 0.388, 0.6722, 0.2366], ["Sn", 0.7266, 0.5487, 0.3091], ["Sn", 0.9646, 0.7596, 0.4876], ["O", 0.1529, 0.3049, 0.2451], ["O", 0.8021, 0.9264, 0.7016], ["Sn", 0.1258, 0.2225, 0.478], ["O", 0.6981, 0.5002, 0.5809], ["O", 0.4441, 0.7284, 0.8036], ["O", 0.8415, 0.7198, 0.4243], ["O", 0.8606, 0.471, 0.8068], ["Sn", 0.7678, 0.2751, 0.837], ["O", 0.0782, 0.7112, 0.7962], ["O", 0.0389, 0.1411, 0.5517], ["O", 0.4103, 0.5592, 0.8892], ["O", 0.4644, 0.3727, 0.6935], ["O", 0.4841, 0.4978, 0.6114], ["O", 0.9756, 0.5875, 0.5037], ["Sn", 0.8249, 0.8771, 0.3077], ["Sn", 0.5752, 0.8967, 0.5245], ["O", 0.6474, 0.4253, 0.2485], ["O", 0.0449, 0.1652, 0.7329], ["Sn", 0.4471, 0.9843, 0.336], ["Sn", 0.3374, 0.6872, 0.3786], ["O", 0.3667, 0.8682, 0.4057], ["Sn", 0.3192, 0.2232, 0.8406], ["O", 0.9948, 0.0445, 0.4474], ["O", 0.6055, 0.1223, 0.3777], ["O", 0.2945, 0.5169, 0.3318], ["O", 0.0073, 0.9053, 0.3332], ["O", 0.7839, 0.7418, 0.6386], ["Sn", 0.3113, 0.6448, 0.8665], ["O", 0.5065, 0.1586, 0.6637], ["O", 0.7752, 0.3591, 0.318], ["Sn", 0.9231, 0.5729, 0.7427], ["O", 0.5202, 0.4979, 0.4999], ["O", 0.1766, 0.6539, 0.9103], ["O", 0.4536, 0.8141, 0.3217], ["O", 0.2551, 0.9386, 0.3247], ["O", 0.2751, 0.22, 0.5211], ["O", 0.927, 0.6218, 0.3241], ["Sn", 0.3511, 0.9649, 0.674], ["O", 0.4766, 0.6854, 0.5315], ["Sn", 0.6704, 0.1311, 0.6465], ["O", 0.5149, 0.9287, 0.6686], ["O", 0.6764, 0.8547, 0.581], ["O", 0.3516, 0.2014, 0.7642], ["O", 0.1937, 0.9884, 0.711], ["O", 0.2753, 0.3963, 0.7385], ["O", 0.6849, 0.6941, 0.3384], ["O", 0.9324, 0.6879, 0.8997], ["O", 0.77, 0.1969, 0.7101], ["Sn", 0.5571, 0.3616, 0.7607], ["Sn", 0.5883, 0.6185, 0.8539], ["O", 0.7683, 0.9333, 0.3746], ["O", 0.4187, 0.2406, 0.9042], ["Sn", 0.6913, 0.316, 0.3925], ["O", 0.8701, 0.1399, 0.6239], ["O", 0.3814, 0.1288, 0.4432], ["O", 0.6528, 0.9547, 0.7722], ["O", 0.4133, 0.8598, 0.8749], ["O", 0.4064, 0.8982, 0.5116], ["Sn", 0.2331, 0.5002, 0.2535], ["O", 0.6959, 0.8752, 0.4699], ["O", 0.0383, 0.473, 0.7318], ["O", 0.9855, 0.717, 0.58], ["O", 0.9024, 0.2256, 0.8015], ["O", 0.3281, 0.6416, 0.6823], ["Zr", 0.6417, 0.6482, 0.5654], ["Sn", 0.3901, 0.5047, 0.676], ["O", 0.7983, 0.7255, 0.2566], ["O", 0.3052, 0.201, 0.6301], ["Zr", 0.2318, 0.2044, 0.7041], ["O", 0.237, 0.9433, 0.6116], ["O", 0.8775, 0.3477, 0.5321], ["O", 0.3007, 0.3579, 0.4404], ["O", 0.3666, 0.9082, 0.7498], ["O", 0.8067, 0.7434, 0.5252], ["O", 0.9437, 0.5771, 0.6616], ["O", 0.6128, 0.0576, 0.5744], ["O", 0.4778, 0.6554, 0.4184], ["Sn", 0.1327, 0.5692, 0.6696], ["O", 0.1596, 0.4049, 0.5209], ["Zr", 0.1139, 0.3522, 0.7867], ["Zr", 0.8853, 0.5131, 0.5821], ["O", 0.1395, 0.9304, 0.5123], ["O", 0.1514, 0.6426, 0.3508], ["Sn", 0.8305, 0.0619, 0.4373], ["O", 0.6246, 0.4388, 0.3715], ["Sn", 0.842, 0.0918, 0.7426], ["Sn", 0.6654, 0.2604, 0.2531], ["Zr", 0.2989, 0.9397, 0.4645], ["Sn", 0.451, 0.3027, 0.4809], ["O", 0.1455, 0.5119, 0.8277], ["O", 0.6963, 0.0896, 0.4811], ["Sn", 0.8394, 0.9464, 0.6245], ["Sn", 0.6043, 0.92, 0.8483], ["O", 0.68, 0.1017, 0.8747], ["O", 0.0468, 0.4705, 0.2607], ["O", 0.6607, 0.8086, 0.8833], ["Sn", 0.979, 0.4647, 0.3341], ["Zr", 0.0048, 0.577, 0.8691], ["O", 0.4987, 0.2316, 0.5491], ["Sn", 0.6833, 0.7409, 0.4156], ["O", 0.5514, 0.6781, 0.7063], ["Sn", 0.6732, 0.222, 0.5283], ["O", 0.1074, 0.8016, 0.4296], ["O", 0.0265, 0.9788, 0.6268], ["Zr", 0.1853, 0.0681, 0.5742], ["O", 0.8773, 0.3926, 0.8948], ["Zr", 0.0336, 0.8009, 0.6486], ["O", 0.7978, 0.2087, 0.2319], ["O", 0.2133, 0.0151, 0.8399], ["O", 0.2208, 0.5712, 0.4437], ["O", 0.718, 0.3087, 0.6093], ["Sn", 0.0179, 0.45, 0.4719], ["Sn", 0.2005, 0.9049, 0.7812], ["O", 0.5033, 0.0955, 0.2718], ["Sn", 0.0919, 0.7858, 0.3533], ["Sn", 0.7429, 0.7147, 0.7193], ["Zr", 0.532, 0.3329, 0.6197], ["O", 0.184, 0.7632, 0.6765], ["Sn", 0.052, 0.2983, 0.5909], ["O", 0.9739, 0.2852, 0.3395], ["O", 0.8986, 0.4324, 0.4086], ["O", 0.9793, 0.262, 0.4494], ["Sn", 0.48, 0.8059, 0.7318], ["O", 0.9008, 0.032, 0.263], ["O", 0.9402, 0.7591, 0.7232], ["O", 0.6055, 0.2412, 0.7966], ["O", 0.4869, 0.4272, 0.8168], ["O", 0.1767, 0.2684, 0.8366], ["O", 0.7163, 0.7036, 0.7944], ["H", 0.8546, 0.7436, 0.2262], ["H", 0.0829, 0.9871, 0.3194], ["H", 0.2782, 0.4366, 0.3506], ["H", 0.4201, 0.7325, 0.2681], ["H", 0.4962, 0.3319, 0.9051], ["H", 0.9611, 0.7824, 0.8986], ["H", 0.4013, 0.8967, 0.9069], ["H", 0.7541, 0.5884, 0.9058]]}, "definitions": "The barrier for holes is the channel's valence edge less the insulator's, and that for electrons is the insulator's conduction edge less the channel's. By our own rule, the glass's valence edge passes over one filled level for every 20 anions, which in oxides usually puts it 0.2 to 0.7 eV under the highest, and with nitrogen can put it further. Its conduction edge passes over up to as many empty levels that are spread over fewer than ten atoms.", "run_times": ["r²SCAN and HSE06 on the channel in our DFT code, 2 runs (3 to 12 atoms): 10 to 58 s each on 16 vCPUs (AMD EPYC).", "melt, quench and vibrations of the glass with PET-MAD, 6 runs (105 atoms): 1,659 to 2,196 s each on 4 vCPUs (AMD EPYC).", "r²SCAN relaxation of the glass in our DFT code, 6 runs (105 atoms): 96 to 334 s each on 16 vCPUs (AMD EPYC, Intel Xeon).", "levels of the glass in our DFT code, once with HSE06 and twice with dielectric-dependent PBE0, 6 runs (105 atoms): 301 to 720 s each on 16 vCPUs (AMD EPYC, Intel Xeon).", "melt and quench of the film with PET-MAD, 16 runs (147 atoms): 1,055 to 3,185 s each on 4 vCPUs (AMD EPYC, Intel Xeon).", "relaxation of the sheet on the film with PET-MAD and D3, 16 runs (183 atoms): 414 to 853 s each on 4 vCPUs (AMD EPYC).", "r²SCAN+rVV10 relaxation of the stack in our DFT code, 16 runs (183 atoms): 95 to 271 s each on 16 vCPUs (AMD EPYC, Intel Xeon)."]}